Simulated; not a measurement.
{"formula": "Rb3Ba2UTe6", "space_group": "C2/m", "property": "relaxed structure and formation energy", "method": {"name": "r²SCAN+rVV10", "program": "dft", "known_error": "On compounds of Pa to Cm in our tests, with or without rVV10, it missed over 50 measured formation enthalpies by 0.07 to 0.08 eV per atom and 147 volumes by 2.2% on average. Its competing phases and elements may have used any of our builds. Put on one zero, their energies agreed within 0.13 meV per atom in nine of ten, but about one magnetic run in fifty ended in another state."}, "notes": ["A learned potential took the relaxation's first steps, and DFT finished it. No distortion of lower symmetry was looked for, except any that an order of spins or orbitals brings, so the crystal may be unstable against one.", "The values with spin–orbit coupling rest on a further run, with no atom moved and the spins started along c. All the others leave it out. With Pa to Cm we haven't tested the coupling's effect on the formation energy against measurement, and it can differ much between functionals and between programs.", "The hull is built from a list of measured and predicted phases of these elements, in the same method. Most of those were relaxed by a learned potential and then loosely by DFT, which in a few left the potential's cell as it was.", "In our tests the cohesive energies of Th to Cm missed by up to 1 eV per atom.", "A label such as Rb1 counts that element's sites, in the structure's order.", "The formation energy is relative to bcc Rb, bcc Ba, α-U and trigonal Te.", "Our list of phases has no other structure of this formula, so none was compared.", "A partly filled 5f shell has several states in r²SCAN, and a calculation can end in one that is up to 0.1 eV per atom above the lowest, with another gap and another ranking of the magnetic orders.", "The moments on uranium are the spins alone, without the orbital moment, which opposes the spin and is usually as large or larger. The real moments on uranium, and their order, may be quite different, or they may vanish.", "Uranium has no stable isotope, so this crystal is radioactive.", "Its gap is called direct or indirect in the zone of the magnetic cell, which is twice as large as the crystal's primitive cell and folds its bands.", "With moments on an open 5f shell, the gap in r²SCAN+rVV10 was typically one to two thirds of HSE06's in our tests, both without spin–orbit coupling, which may narrow them.", "r²SCAN+rVV10 can choose the wrong magnetic order, or give one to a crystal that really has none."], "structure": {"cell": {"a": 8.421, "b": 14.537, "c": 8.778, "beta": 108.76}, "sites": [["Rb", "2a", 0, 0, 0], ["Rb", "4g", 0, 0.3233, 0], ["Ba", "4h", 0, 0.1653, 0.5], ["U", "2d", 0, 0.5, 0.5], ["Te", "4i", 0.2807, 0, 0.7137], ["Te", "8j", 0.2174, 0.3524, 0.7107]], "relaxed_in": "r²SCAN+rVV10", "before_relaxation": {"source": "a calculated one from the Alexandria database", "space_group": "C2/m", "cell": {"a": 8.51, "b": 14.71, "c": 8.943, "beta": 108.75}, "sites": [["Rb", "2a", 0, 0, 0], ["Rb", "4g", 0, 0.3266, 0], ["Ba", "4h", 0, 0.166, 0.5], ["U", "2d", 0, 0.5, 0.5], ["Te", "4i", 0.2804, 0, 0.7078], ["Te", "8j", 0.2156, 0.3537, 0.7079]]}}, "values": {"formation_energy_eV_per_atom": -1.477, "energy_above_hull_meV_per_atom": 5, "cohesive_energy_eV_per_atom": 3.81, "band_gap_eV": 0.96, "gap_is_direct": false, "least_direct_gap_eV": 0.97, "density_g_per_cm3": 5.01, "volume_Å3_per_atom": 42.39, "magnetic_order": "antiferromagnetic", "kind_of_order_is_decided_in_this_method": true, "net_moment_μB_per_formula_unit": 0.0, "formation_energy_with_spin_orbit_eV_per_atom": -1.486, "band_gap_with_spin_orbit_eV": 0.92, "dimensions_of_bonding": 3, "is_polar": false, "nearest_neighbours_Å": {"U–Te": 3.03, "Ba–Te": 3.46, "Rb–Te": 3.58}, "neighbours": {"Rb1": "6 Te (4 at 3.58 and 2 at 3.97 Å) [RbTe₆ octahedron, uneven bonds, angles 74 to 106°]", "Rb2": "6 Te (2 at 3.60, 2 at 3.65 and 2 at 3.84 Å) [RbTe₆ octahedron, angles 72 to 101°]", "Ba": "6 Te (4 at 3.46 and 2 at 3.47 Å) [BaTe₆ octahedron, angles 76 to 97°]", "U": "6 Te at 3.03 Å [UTe₆ octahedron]", "Te1": "1 U at 3.03 Å, 2 Ba at 3.47 Å and 3 Rb (2 at 3.65 and 1 at 3.97 Å)", "Te2": "1 U at 3.03 Å, 2 Ba at 3.46 Å and 3 Rb (1 at 3.58, 1 at 3.60 and 1 at 3.84 Å)"}, "lowest_mixture_of_other_formulas": [{"formula": "Rb2UTe3", "space_group": "C2/m", "share_of_atoms": 0.5, "formation_energy_eV_per_atom": -1.212, "structure_is_from": "the Materials Project"}, {"formula": "BaTe", "space_group": "Fm-3m", "share_of_atoms": 0.333, "formation_energy_eV_per_atom": -2.114, "structure_is_from": "the Materials Project"}, {"formula": "Rb2Te2", "space_group": "Pbam", "share_of_atoms": 0.167, "formation_energy_eV_per_atom": -1.033, "structure_is_from": "the Materials Project"}], "energy_above_that_mixture_meV_per_atom": 5}, "notes_on_the_results": {"notes": ["Through its 6 Te, Ba shares edges with 3 Ba and 3 U. Through its 6 Te, U shares edges with 6 Ba. That count leaves out Rb.", "The relaxed crystal is itself among the listed phases, one from Alexandria."]}, "run_times": {"relaxation_and_ground_state": ["The learned potential PET-OMat, first guess at the structure, which DFT may not use (12 atoms): 8 s on 4 vCPUs (Intel Xeon).", "r²SCAN+rVV10 single point, 5 runs (12 atoms): from 15 s (3×3×3 k-mesh, light settings) to 25 s (3×3×3 k-mesh, spin-polarised) on 4 vCPUs (Intel Xeon), summing to 1.7 min.", "r²SCAN+rVV10 single point, 8 runs (spin-polarised): from 6 s (12 atoms, 36 k-points, light settings) to 72 s (12 atoms, 128 k-points) on 16 vCPUs, summing to 2.7 min.", "r²SCAN+rVV10 relaxation, 5 runs (spin-polarised): from 40 s (12 atoms, 36 k-points, 2 steps) to 3.6 min (24 atoms, 48 k-points, 2 steps) on 16 vCPUs, summing to 11 min.", "r²SCAN+rVV10 single point with band energies, 4 runs (24 atoms, spin-polarised): from 16 s (12 k-points, bands at 9 k-points) to 2.7 min (48 k-points, bands at 58 k-points) on 16 vCPUs, summing to 5.7 min.", "r²SCAN+rVV10+SOC single point with band energies (24 atoms, 12 k-points, bands at 9 k-points): 96 s on 16 vCPUs (Intel Xeon).", "Together these used 5.7 vCPU-hours."]}}